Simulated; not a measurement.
{"formula": "K4Ac3PaSe8", "space_group": "R-3m", "property": "Bader charges", "method": {"name": "r²SCAN+rVV10, with Bader's analysis of the density", "program": "our DFT code", "known_error": "In our tests on over 100 crystals, our DFT code's and VASP's mean charges of an element differed by 0.01 e in the median, and by about 0.3 e at most, in perchlorates, where our DFT code's match a calculation with all the electrons."}, "notes": ["A Bader charge is not an oxidation state: in a salt it's usually smaller, and in an alloy it also counts how the atoms share the space.", "Our own script averages the atoms' charges, and gives any maximum of the density on a bond between two like atoms of a non-metal or metalloid to those atoms.", "Electrons between the atoms, as in an electride, count as an atom's unless the density has a maximum there.", "The values leave out spin–orbit coupling.", "The remaining notes are on the crystal's structure and ground state.", "Few compounds of Pa have been made, so a missing competing phase is likelier than usual.", "A partly filled 5f shell has several states in r²SCAN, and a calculation can end in one that is up to 0.1 eV per atom above the lowest, with another gap and another ranking of the magnetic orders.", "r²SCAN+rVV10 can give a metal moments that are too large, or that the real one lacks, and can choose the wrong order."], "caution": "The crystal's structure or ground state is in some doubt; see the notes after the results.", "structure": {"cell": {"a": 8.96, "c": 22.72}, "sites": [["K", "3a", 0, 0, 0], ["K", "9e", 0.5, 0, 0], ["Ac", "9d", 0.5, 0, 0.5], ["Pa", "3b", 0, 0, 0.5], ["Se", "6c", 0, 0, 0.2423], ["Se", "18h", 0.1594, 0.8406, 0.5729]], "relaxed_in": "r²SCAN+rVV10", "starting_structure": "a calculated one from the Alexandria database"}, "values": {"mean_charges_e": {"K": 0.8, "Ac": 1.96, "Pa": 1.99, "Se": -1.39}, "mean_basin_volumes_Å3": {"K": 22.0, "Ac": 26.2, "Pa": 23.5, "Se": 42.1}}, "ground_state": {"method": "r²SCAN+rVV10", "program": "our DFT code", "energy_above_hull_meV_per_atom": 30, "magnetic_order": "antiferromagnetic", "kind_of_order_is_decided_in_this_method": false}, "notes_on_the_results": {"notes": ["The remaining notes are on the crystal's structure and ground state.", "The ground state's moments on protactinium are the spins alone, without the orbital moments that spin–orbit coupling brings. The real moments on protactinium, and their order, may be quite different, or they may vanish.", "The magnetic order is undecided, since the lowest states are too close to rank with confidence.", "The ground state's Fermi level lies about 0.5 eV above a gap of about 2.4 eV, with 4 electrons between them for every 32 atoms. r²SCAN puts the filled 5f levels of protactinium too high and the empty ones too low, which can close a gap.", "Spin–orbit coupling takes the ground state's density of states at the Fermi level from 0.26 to 0.32 per eV per atom."]}, "run_times": {"this_property": ["Our DFT code, r²SCAN+rVV10 single point with Bader charges (32 atoms, 192 k-points, spin-polarised): 55 min on 16 vCPUs (AMD EPYC)."]}}